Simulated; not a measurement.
{"material": "amorphous SiO₂/largely crystalline HfO₂ with an oxide layer of 75% Al and 25% Ag", "family": "dipole layers between amorphous silica and largely crystalline hafnia", "design": {"dopant": "Al", "codopant": "Ag", "share": 25}, "added_cations_1e14_per_cm2": {"Ag": 1.81, "Al": 5.44}, "method": "Learned potentials made this structure. NEP89 quenched the two films, and PET-MAD relaxed them, and then, with every mass set to 25 u, melted the middle of the stack at 5000 K, held it at 3200 K for 4.5 ps, cooled it to 1400 K in 9 ps and then to 100 K, and relaxed it. r²SCAN at 500 eV (PAW, Γ point, dipole correction) then relaxed it for up to 12 steps, towards 0.12 eV/Å. Atoms tagged 0 stayed where the potentials put them, and those tagged 2 moved as one body. The undoped stacks' and crystalline oxides' values were calculated beforehand in the DFT code, with the same PAW files. A threshold shift is the vacuum step of a blank, which is the same stack with a layer of HfO₂, less this stack's.", "check_against_measurements": "This method missed its check: for six elements, differences between mean shifts were 0.32 V off, where 0.25 was allowed and predicting no change gives 0.44. That supports a large change's direction, and not its size. The other quantities are unchecked. No measured shift was compared for Ag. Measured with Al alone, in other stacks: +40 mV for each 10¹⁴/cm² (Suarez-Segovia et al., IEEE Electron Device Letters), and +0.12 V for 0.56 nm of its oxide (Zheng et al., IEEE Transactions on Electron Devices, 2022).", "limits": "There is no silicon channel, gate metal or fixed charge, and the layer was put at the interface by hand. The potentials have no explicit long-range electrostatics. PET-MAD's energies favour large dipoles more than r²SCAN's do, so it probably exaggerates differences between layers. The slab's free faces can set its gap. The melt's height is fixed by an assumed volume for each oxide, which the added thickness mostly repeats.", "note": "This is one small glass. Its step scatters from glass to glass by 0.6 to 1.2 V, depending on the layer, so only the mean of many is a prediction. A state's shares are as the DFT code divides it among the atoms, and another division would give other shares.", "zero_of_the_shifts": "The blank only adds HfO₂ to HfO₂, which should shift nothing, yet its vacuum step lies 0.26 ± 0.05 V from that of the stack with no layer, for an unknown cause. So the zero of these shifts is unsure by about that much, and those from the blank were mostly more negative than the measured ones.", "threshold_shift_of_all_cells_V": {"mean": -0.353, "standard_error": 0.078, "cells": 125, "mean_from_the_stack_with_no_layer": -0.095}, "r2SCAN": {"vacuum_step_hafnia_less_silica_eV": -1.092, "slab_gap_eV": 3.599, "highest_filled_state_shares": {"Si": 0.01, "O": 0.47, "Hf": 0.03, "Al": 0.0, "Ag": 0.49}, "lowest_empty_state_shares": {"Si": 0.05, "O": 0.42, "Hf": 0.01, "Al": 0.0, "Ag": 0.51}, "threshold_shift_V": -0.281, "largest_force_left_eV_per_angstrom": 0.097, "dopants": {"Ag": {"effective_coordination_number": 3.82, "oxygen_bond_angstrom": 2.458, "share_of_its_oxygens_on_Si": 0.75, "share_of_its_oxygens_on_Hf": 0.38}, "Al": {"effective_coordination_number": 3.81, "oxygen_bond_angstrom": 1.761, "share_of_its_oxygens_on_Si": 0.25, "share_of_its_oxygens_on_Hf": 0.7}}, "Si_O_Si_bridges": 42, "oxygens_on_one_Si": 12, "O_O_bonds": 0}, "structure_from_the_learned_potentials": {"cell_angstrom": [10.5, 10.5, 28.0], "elements": "Si Si Si O Si O Si O O O O Si Si Si Si O O Si O Si Si O O Si O Si O O Si O O Si O Si O Si Si O Si Si Si O O O O O O O O Si O O O O Si O O O O O O O O O O O O O O O O O O Hf Hf O O O O O O O O O Hf O O O O O O O O Hf O O O Hf O Hf O O Hf O Hf Hf Hf O O O Hf O O Hf Hf O O Hf O O Hf Hf O O O Hf Hf O O Hf Hf O Hf O O O O Hf Hf O O Hf O O O Al Al O O O Al O Al Al O Ag Al O O Ag O O", "tags": "101111000111011101011101101001101000010001110000010101001001000001010111211112112111222122212111221211221122222222112222112121111211212112121221111111111111111111", "positions_angstrom": [[3.753, 5.819, 10.759], [4.583, 10.281, 5.958], [5.551, 7.901, 10.614], [0.494, 0.282, 11.428], [8.173, 10.084, 13.451], [8.222, 3.965, 9.931], [7.96, 3.932, 8.343], [3.571, 0.845, 5.2], [2.392, 4.998, 7.462], [4.668, 1.923, 14.029], [6.078, 6.903, 9.485], [8.462, 5.138, 11.037], [2.43, 1.911, 5.717], [3.787, 10.044, 10.746], [4.763, 3.046, 10.372], [3.086, 0.633, 9.696], [4.439, 0.126, 7.56], [2.632, 3.82, 12.381], [9.932, 1.533, 7.216], [10.337, 3.881, 13.294], [9.66, 10.158, 10.707], [4.613, 6.919, 11.6], [4.771, 2.489, 8.738], [1.527, 9.891, 12.427], [4.768, 4.656, 10.263], [3.667, 1.329, 8.362], [3.204, 6.549, 9.456], [2.744, 3.464, 5.288], [8.448, 7.494, 6.514], [7.907, 6.198, 14.534], [4.687, 9.026, 9.862], [3.612, 7.319, 6.245], [2.511, 5.247, 11.606], [7.721, 10.218, 5.776], [0.664, 5.128, 5.596], [2.115, 6.365, 8.293], [6.062, 6.389, 7.983], [9.417, 2.787, 14.117], [2.249, 4.91, 5.837], [8.604, 1.15, 8.07], [9.87, 1.815, 5.612], [3.312, 2.828, 11.235], [10.114, 8.778, 10.012], [8.925, 6.461, 10.205], [9.361, 3.34, 5.275], [0.924, 1.578, 5.147], [7.606, 2.42, 7.885], [9.434, 7.773, 7.792], [8.337, 8.736, 5.474], [9.896, 7.357, 9.282], [4.711, 6.505, 7.123], [5.89, 2.466, 11.332], [7.852, 10.403, 7.389], [8.64, 9.928, 11.905], [9.651, 4.77, 6.018], [9.295, 4.494, 7.591], [0.705, 6.443, 9.044], [6.132, 10.405, 5.431], [3.072, 6.178, 5.188], [9.6, 4.554, 12.022], [4.128, 8.732, 5.658], [7.008, 7.414, 7.208], [8.808, 6.131, 5.684], [6.715, 4.896, 7.973], [2.352, 7.602, 7.254], [4.707, 0.132, 11.875], [8.712, 0.802, 5.033], [0.735, 8.723, 13.185], [2.51, 1.845, 7.344], [9.119, 0.74, 9.575], [7.186, 5.507, 11.933], [1.153, 3.195, 12.63], [8.587, 1.694, 22.894], [8.613, 10.198, 18.7], [8.117, 7.637, 15.961], [5.124, 6.183, 14.346], [9.484, 0.251, 17.048], [8.557, 3.445, 20.939], [1.49, 1.922, 15.78], [8.286, 8.206, 17.912], [0.903, 8.68, 22.967], [3.013, 9.936, 18.1], [3.545, 7.536, 16.87], [2.257, 4.699, 18.571], [4.712, 5.183, 21.424], [8.591, 8.687, 22.903], [8.554, 10.434, 20.947], [1.422, 7.429, 18.143], [5.832, 3.436, 21.127], [3.342, 1.687, 22.906], [8.56, 6.945, 20.938], [9.324, 1.687, 19.322], [0.587, 6.939, 21.138], [8.632, 4.502, 15.416], [4.361, 1.784, 19.27], [8.749, 5.837, 16.974], [3.343, 8.678, 22.894], [7.301, 6.936, 22.52], [1.623, 1.787, 19.293], [9.967, 5.191, 21.425], [4.564, 8.223, 19.24], [9.383, 3.117, 16.828], [7.296, 3.44, 22.52], [3.308, 6.916, 20.946], [9.895, 7.047, 18.396], [5.162, 9.32, 17.573], [9.967, 8.686, 21.437], [3.302, 10.44, 20.949], [3.303, 3.427, 20.94], [3.341, 5.174, 22.9], [9.968, 1.688, 21.432], [0.9, 1.689, 22.962], [0.898, 5.189, 22.958], [7.299, 10.438, 22.528], [3.2, 0.927, 15.133], [3.309, 4.113, 13.782], [0.58, 3.438, 21.141], [2.052, 10.434, 22.537], [6.152, 8.684, 22.951], [0.581, 10.436, 21.154], [4.909, 3.488, 18.17], [3.307, 6.606, 18.81], [6.146, 5.187, 22.949], [2.268, 0.407, 13.428], [8.588, 5.195, 22.89], [8.716, 3.456, 18.738], [4.91, 3.784, 14.967], [4.179, 2.597, 16.474], [4.45, 10.159, 15.928], [2.051, 6.93, 22.53], [6.582, 6.909, 13.148], [6.675, 10.347, 18.242], [4.711, 1.688, 21.43], [10.038, 8.818, 19.402], [6.149, 1.693, 22.953], [9.859, 5.133, 19.291], [6.081, 7.819, 16.472], [4.719, 8.682, 21.427], [10.092, 1.52, 15.696], [5.826, 10.437, 21.143], [6.62, 8.324, 11.7], [2.051, 3.434, 22.528], [5.833, 6.933, 21.129], [4.668, 5.186, 19.335], [7.659, 8.654, 14.12], [2.167, 8.741, 17.115], [5.67, 1.314, 12.681], [1.626, 9.662, 15.756], [0.021, 4.926, 14.519], [6.831, 3.405, 18.276], [4.839, 6.667, 15.992], [6.856, 3.734, 15.064], [1.934, 3.406, 19.651], [2.925, 0.673, 19.269], [7.091, 0.734, 13.503], [1.12, 2.164, 10.239], [0.275, 9.054, 14.816], [4.698, 5.059, 16.701], [2.551, 9.223, 11.367], [1.594, 4.196, 16.326], [9.543, 10.406, 14.398], [10.087, 7.924, 15.941]]}, "structure_after_r2SCAN": {"cell_angstrom": [10.5, 10.5, 28.0], "elements": "Si Si Si O Si O Si O O O O Si Si Si Si O O Si O Si Si O O Si O Si O O Si O O Si O Si O Si Si O Si Si Si O O O O O O O O Si O O O O Si O O O O O O O O O O O O O O O O O O Hf Hf O O O O O O O O O Hf O O O O O O O O Hf O O O Hf O Hf O O Hf O Hf Hf Hf O O O Hf O O Hf Hf O O Hf O O Hf Hf O O O Hf Hf O O Hf Hf O Hf O O O O Hf Hf O O Hf O O O Al Al O O O Al O Al Al O Ag Al O O Ag O O", "tags": "101111000111011101011101101001101000010001110000010101001001000001010111211112112111222122212111221211221122222222112222112121111211212112121221111111111111111111", "positions_angstrom": [[3.721, 5.84, 10.734], [4.583, 10.281, 5.958], [5.513, 7.93, 10.578], [0.455, 0.303, 11.401], [8.086, 10.146, 13.404], [8.22, 3.953, 9.931], [7.96, 3.932, 8.343], [3.571, 0.845, 5.2], [2.392, 4.998, 7.462], [4.59, 1.987, 13.987], [6.046, 6.919, 9.472], [8.42, 5.156, 11.01], [2.43, 1.911, 5.717], [3.736, 10.064, 10.748], [4.728, 3.067, 10.35], [3.054, 0.649, 9.687], [4.439, 0.126, 7.56], [2.566, 3.844, 12.306], [9.932, 1.533, 7.216], [10.3, 3.929, 13.256], [9.63, 10.158, 10.698], [4.579, 6.943, 11.573], [4.771, 2.489, 8.738], [1.471, 9.92, 12.412], [4.732, 4.677, 10.237], [3.667, 1.329, 8.362], [3.208, 6.593, 9.434], [2.744, 3.464, 5.288], [8.448, 7.494, 6.514], [7.868, 6.284, 14.413], [4.645, 9.062, 9.854], [3.612, 7.319, 6.245], [2.446, 5.265, 11.521], [7.721, 10.218, 5.776], [0.664, 5.128, 5.596], [2.115, 6.365, 8.293], [6.062, 6.389, 7.983], [9.344, 2.851, 14.046], [2.249, 4.91, 5.837], [8.604, 1.15, 8.07], [9.87, 1.815, 5.612], [3.262, 2.848, 11.18], [10.097, 8.773, 10.022], [8.884, 6.461, 10.157], [9.361, 3.34, 5.275], [0.924, 1.578, 5.147], [7.606, 2.42, 7.885], [9.434, 7.773, 7.792], [8.337, 8.736, 5.474], [9.89, 7.357, 9.278], [4.711, 6.505, 7.123], [5.847, 2.501, 11.319], [7.852, 10.403, 7.389], [8.584, 9.951, 11.874], [9.651, 4.77, 6.018], [9.295, 4.494, 7.591], [0.702, 6.443, 9.042], [6.132, 10.405, 5.431], [3.072, 6.178, 5.188], [9.566, 4.645, 12.015], [4.128, 8.732, 5.658], [7.008, 7.414, 7.208], [8.808, 6.131, 5.684], [6.715, 4.896, 7.973], [2.352, 7.602, 7.254], [4.651, 0.158, 11.875], [8.712, 0.802, 5.033], [0.661, 8.767, 13.174], [2.51, 1.845, 7.344], [9.102, 0.742, 9.569], [7.116, 5.515, 11.87], [1.09, 3.22, 12.563], [8.3, 1.834, 22.806], [8.396, 10.334, 18.615], [7.922, 7.714, 15.892], [5.04, 6.239, 14.284], [9.319, 0.366, 16.995], [8.269, 3.584, 20.852], [1.369, 2.023, 15.722], [8.074, 8.324, 17.813], [0.615, 8.82, 22.88], [2.859, 10.099, 17.971], [3.343, 7.618, 16.774], [1.967, 4.876, 18.522], [4.424, 5.322, 21.336], [8.303, 8.826, 22.816], [8.267, 10.573, 20.86], [1.233, 7.621, 18.098], [5.544, 3.575, 21.04], [3.054, 1.826, 22.818], [8.272, 7.084, 20.851], [9.083, 1.823, 19.243], [0.299, 7.078, 21.051], [8.542, 4.593, 15.326], [4.126, 1.921, 19.2], [8.542, 5.926, 16.888], [3.055, 8.817, 22.806], [7.013, 7.075, 22.433], [1.394, 1.928, 19.166], [9.679, 5.33, 21.338], [4.323, 8.362, 19.156], [9.24, 3.215, 16.758], [7.008, 3.58, 22.432], [3.02, 7.056, 20.858], [9.704, 7.194, 18.278], [4.987, 9.407, 17.481], [9.68, 8.825, 21.349], [3.014, 10.579, 20.862], [3.015, 3.566, 20.853], [3.053, 5.313, 22.812], [9.68, 1.828, 21.345], [0.613, 1.828, 22.875], [0.61, 5.328, 22.87], [7.011, 10.577, 22.44], [3.09, 1.028, 15.088], [3.246, 4.17, 13.697], [0.292, 3.578, 21.054], [1.764, 10.573, 22.45], [5.864, 8.823, 22.864], [0.293, 10.575, 21.066], [4.719, 3.603, 18.104], [3.068, 6.742, 18.739], [5.858, 5.326, 22.862], [2.204, 0.476, 13.371], [8.3, 5.334, 22.803], [8.514, 3.599, 18.636], [4.825, 3.854, 14.908], [4.053, 2.668, 16.406], [4.308, 10.195, 15.803], [1.763, 7.069, 22.443], [6.505, 6.93, 13.075], [6.467, 10.474, 18.13], [4.423, 1.827, 21.342], [9.792, 8.946, 19.318], [5.861, 1.832, 22.865], [9.616, 5.284, 19.207], [5.893, 7.872, 16.414], [4.431, 8.821, 21.34], [9.985, 1.608, 15.652], [5.539, 10.576, 21.056], [6.6, 8.342, 11.645], [1.764, 3.574, 22.441], [5.545, 7.072, 21.042], [4.407, 5.304, 19.247], [7.526, 8.739, 14.076], [2.01, 8.869, 17.036], [5.593, 1.367, 12.661], [1.447, 9.781, 15.694], [-0.012, 4.976, 14.48], [6.634, 3.542, 18.178], [4.645, 6.746, 15.903], [6.771, 3.829, 14.979], [1.659, 3.545, 19.561], [2.697, 0.816, 19.157], [7.028, 0.812, 13.451], [1.071, 2.17, 10.174], [0.123, 9.114, 14.778], [4.507, 5.134, 16.604], [2.505, 9.233, 11.367], [1.472, 4.365, 16.265], [9.438, 10.472, 14.348], [9.908, 8.017, 15.933]]}, "run_times": ["melt and quench of 2 cells with the learned potential PET-MAD, 64 runs (162 atoms): 2,179 to 6,500 s each on 4 vCPUs (AMD EPYC, Intel Xeon).", "r²SCAN relaxation, 127 runs (162 atoms): 92 to 948 s each on 16 vCPUs (AMD EPYC, Intel Xeon).", "HSE06 single point, 4 runs (162 atoms): 328 to 1,134 s each on 16 vCPUs (AMD EPYC, Intel Xeon)."]}